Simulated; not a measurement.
{"step": "Rh(Me-amd)(CO)2* → Rh(Me-amd)(CO)* + CO*", "covered_by": "Al*, 18 in the cell, or 11.4 a nm²", "abbreviations": {"Me-amd": "N,N'-dimethylacetamidinate, C4H9N2"}, "face": "Rh(111)", "about": "Part of a network of reactions for the thermal atomic layer deposition of Rh on itself. The slab was cut from the crystal at rev-vdW-DF2's lattice (a = 3.811 Å), and is 6.6 Å thick, with its lowest 50% of atoms held. In rev-vdW-DF2's tests of this slab with Cl, CO and an adatom, a finer k-mesh than the energies' moved an energy of adsorption by up to 0.01 eV (0.6%), a wider cell (where the site was the same) by 0.04 eV (2.1%), and more held layers by 0.06 eV (3.0%), where the percentages are of those energies' mean size. The clean slab has no moment in rev-vdW-DF2, but r²SCAN+rVV10 has a magnetic state that is 3 meV an atom lower, which isn't used.", "method": "Plane-wave PAW DFT in our DFT code. rev-vdW-DF2 made the structures and vibrations, from starts that learned potentials proposed, and r²SCAN+rVV10, optB88-vdW and RPBE are single points on those structures. optB88-vdW is close kin to rev-vdW-DF2, so their agreement shows little. RPBE has no dispersion, so it binds large fragments too weakly, to the slab and to each other. A star marks what is adsorbed. Energies are electronic, with no zero-point energy unless they say so. PET-MAD ran with D3 dispersion. The slab is Rh100, with its lowest 50 atoms held, in a cell of 1.57 nm² by 25 Å, with a dipole correction. Its k-mesh is 2×2 shifted for structures and 3×3 for energies, which are extrapolated from a Gaussian smearing of 0.2 eV. Each energy had a search for lower electronic states. rev-vdW-DF2's also tested for a magnet, and the other methods have spin only where it found one. In a bond or a structure the slab's atoms are marked (s) and the layer's (l), and z is from the slab's highest atom under the layer alone. Atoms count as bonded within 1.22 times the sum of their covalent radii plus 0.1 Å, and hollows of different stacking aren't told apart. Wavenumbers are with the slab held still, so by the reduced mass the stretch of a bond to one of its atoms is too low, by up to about half where that atom is much the lighter. The layer is held still too, so the stretch of a heavy atom's bond to one of its light atoms can be several times too low. The layer serves as the surface. Its atoms stay near their places in the lowest arrangement found in which all touch the slab, and none of the slab's moves by over about 1.8 Å. Each energy is taken against that layer alone. Whatever the equation names is added to the whole layer. Whether such a layer would form, or last at a process's temperature, isn't tested here. Each reactant and product is at its lowest found, in a cell of its own with the whole layer.", "the_layer_alone_in_rev-vdW-DF2": {"copies_by_their_bonds": {"Al to 3 Rh": 18}, "contacts_of_bonding_length_between_copies": {"Al–Al": 33}}, "search": "The learned potential PET-MAD began 18 scans and 40 guesses with the bonds half made, and refined the lowest. Another search began from a low pose of Rh(Me-amd)(CO)2* that DFT had relaxed, and DFT also tried pulling that apart. DFT tried only the lowest few paths, and a lower one may exist. Moves between sites are taken to be faster than the step.", "known_errors": ["Against 15 barriers of small molecules on Ru, Rh, Ir and NiAl, derived from measurements (three are those of functionals that match molecular beams, one of them RPBE), the mean absolute error was 0.41 eV (46% of the mean size) in rev-vdW-DF2, 0.50 (55%) in r²SCAN+rVV10, 0.35 (39%) in optB88-vdW and 0.16 (18%) in RPBE. On average rev-vdW-DF2 put the 7 from the gas 0.56 eV (77%) too low, the 5 splittings on the surface 0.29 eV (31%) too low and the 3 recombinations 0.28 eV (22%) too high. In rev-vdW-DF2, 29 differences between them of over 0.2 eV (0.87 on average) were 58% off, and 86% had the right sign. So rev-vdW-DF2 missed our pass mark (0.2 eV and 25%, with differences under 50% off and 85% right in sign). RPBE met it. Trends between faces are barely tested. No measured case had a halogen, a precursor or a large ligand, or was on Mo or a silicide.", "In all 26 whole reactions that were checked against tabulated enthalpies (of metal halides, carbonyls and RuO₄), all four methods put the way from the gaseous precursor to the film too far uphill, by a mean 1.6 to 1.9 eV a molecule (47% to 57% of the mean size). Their spread doesn't show this error, and how it's shared among the steps is unknown.", "That check is of clean faces. Among spectators only two values were checked, water's binding among O on Ru and CO's barrier to burning among O on Rh (with 0.44 of a layer, against the measured 0.5), and the mean absolute error was 0.18 eV (20% of the mean size) in rev-vdW-DF2, 0.33 (37%) in r²SCAN+rVV10, 0.18 (21%) in optB88-vdW and 0.27 (30%) in RPBE. These are too few for a pass.", "A lower arrangement may exist. A fragment that is no step's reactant has seldom had such a start.", "Of 161 random states and tops on covered faces, a search twice as long from another seed found one lower by over 0.1 eV for 29 (18%), by 1.12 eV at most, and only a higher one for 25. It found one for 1 of the 2 that had none.", "In 14 random cases with no spin in the narrower cells, VASP's r²SCAN+rVV10 gave the saddles' heights over their two ends within 0.008 eV of this program's on average (1.0% of their mean size), and 0.04 eV at worst."], "outcome": "The top is a saddle that was converged on DFT's forces, with a negative curvature along its mode. DFT relaxations from its two sides gave the structures before and after it. Those could stop at 0.05 eV/Å, so either may be a shelf and no true minimum.", "top_above_the_reactants_eV": {"covered": {"rev-vdW-DF2": 0.76, "r²SCAN+rVV10": 0.81, "optB88-vdW": 0.66, "RPBE": 0.65, "range": "0.16 eV, 22% of their mean size (0.15 eV without RPBE)"}}, "top_above_the_free_molecule_eV": {"covered": {"rev-vdW-DF2": -2.91, "r²SCAN+rVV10": -3.49, "optB88-vdW": -3.08, "RPBE": -1.12, "range": "2.37 eV, 89% of their mean size (0.58 eV without RPBE)", "signs": "agree"}, "clean": {"rev-vdW-DF2": -3.36, "r²SCAN+rVV10": -3.95, "optB88-vdW": -3.3, "RPBE": -0.58}}, "rise_of_the_top_from_the_clean_face_eV": {"rev-vdW-DF2": 0.45, "r²SCAN+rVV10": 0.47, "optB88-vdW": 0.21, "RPBE": -0.54, "range": "1.01 eV, 242% of their mean size (0.26 eV without RPBE)", "signs": "differ, but only by RPBE's"}, "rates": {"about": "By transition-state theory, at kT/h over the highest in free energy of the top and the two sides, with no tunnelling, diffusion or count of equivalent paths. Where two fragments meet, a constant is per site, and is to be multiplied by both coverages. The adsorbate's atoms vibrate harmonically on a rigid slab, with imaginary modes and those under 50 cm⁻¹ raised to that, which understates the entropy of what is loosely bound. They leave out the layer's own vibrations and the entropy of its arrangements. The products apart have no energy here, so no rise to them is counted.", "°C": [200, 300, 400], "forward": {"rev-vdW-DF2_zero_point_change_to_the_top_eV": -0.03, "rev-vdW-DF2_prefactor_over_the_top_at_300_°C_per_s": "7.4e+12", "log10_rate_constant_per_s": {"rev-vdW-DF2": [5.1, 6.5, 7.5], "r²SCAN+rVV10": [4.6, 6.0, 7.1], "optB88-vdW": [6.1, 7.3, 8.2], "RPBE": [6.3, 7.4, 8.3], "range": [1.7, 1.4, 1.2], "range_without_RPBE": [1.5, 1.3, 1.1]}}, "from_the_gas": {"about": "Of an ideal gas that is trapped at every collision, and then either leaves or takes this step, on 15 sites a nm².", "collisions_per_site_and_s_at_10_Pa": [5200.0, 4700.0, 4300.0], "log10_chance_per_collision": {"rev-vdW-DF2": [0.0, 0.0, 0.0], "r²SCAN+rVV10": [0.0, 0.0, 0.0], "optB88-vdW": [0.0, 0.0, 0.0], "RPBE": [0.0, 0.0, -0.1], "range": [0.0, 0.0, 0.1], "range_without_RPBE": [0.0, 0.0, 0.0]}}}, "in_rev-vdW-DF2": {"apart": {"Rh(Me-amd)(CO)2*": "Rh to 4 Al; N to 2 Al; C to 1 Al; N to 1 Al"}, "along_the_path": {"before": {"eV_against_the_top_on_the_structures_mesh": -0.35, "parting_Rh1–C19_Å": 1.99, "bonded": "Rh to 4 Al and 1 Rh; N to 1 Al (×2); C to 1 Al (×2)"}, "top": {"eV_against_the_top_on_the_structures_mesh": 0.0, "parting_Rh1–C19_Å": 2.81, "bonded": "Rh to 4 Al and 1 Rh; N to 1 Al (×2); C to 1 Al (×2)"}, "after": {"eV_against_the_top_on_the_structures_mesh": -0.46, "parting_Rh1–C19_Å": 3.81, "bonded": "Rh to 4 Al and 1 Rh; N to 1 Al (×2); C to 1 Al; C to 2 Al"}}, "at_the_top": {"bonds_to_the_slab_Å": {"Rh1–Al(l)": [2.36, 2.57, 2.67, 2.8], "Rh1–Rh(s)": [2.93], "N6–Al(l)": [1.88], "C7–Al(l)": [2.08], "N12–Al(l)": [1.83], "C19–Al(l)": [2.0]}, "own_bonds_Å": {"Rh1–N6": 2.47, "C2–N6": 1.47, "N6–C7": 1.52, "C7–C8": 1.53, "C7–N12": 1.47, "N12–C13": 1.46, "Rh1–C17": 1.85, "C17–O18": 1.16, "C19–O20": 1.16}, "bader_charge_e": -3.59, "bader_charges_e": {"Rh1": -0.9, "C2": 0.32, "N6": -1.26, "C7": -0.0, "C8": 0.01, "N12": -1.37, "C13": 0.34, "C17": 0.92, "O18": -1.12, "C19": 0.55, "O20": -1.08}, "work_function_eV": {"the_layer_alone": 4.57, "with_it": 4.41}, "wavenumbers_cm-1": "92i 40 56 63 80 108 122 126 135 150 163 194 211 239 262 276 282 296 323 335 352 364 379 414 432 464 490 557 671 698 807 998 1008 1042 1058 1077 1088 1095 1141 1178 1347 1392 1399 1420 1426 1436 1446 1452 1460 1912 1970 2897 2905 2925 2942 2958 2978 2987 3000 3002", "structure_Å": "Rh1 0.00 0.00 3.01; C2 -1.34 2.11 5.00; H3 -1.39 1.38 5.83; H4 -0.29 2.42 4.89; H5 -1.92 3.00 5.29; N6 -1.80 1.53 3.73; C7 -3.26 1.13 3.65; C8 -4.10 1.75 4.78; H9 -5.15 1.47 4.65; H10 -4.05 2.85 4.75; H11 -3.78 1.42 5.78; N12 -3.47 -0.32 3.55; C13 -3.71 -1.08 4.77; H14 -3.82 -2.15 4.53; H15 -4.65 -0.77 5.28; H16 -2.89 -0.98 5.50; C17 0.91 -0.20 4.61; O18 1.50 -0.30 5.61; C19 -0.97 -2.51 3.80; O20 -1.03 -2.71 4.94; Rh(s) -0.94 0.41 0.27; Al(l) -0.87 -2.38 1.81; Al(l) 1.66 1.78 1.92; Al(l) -1.12 2.12 2.07; Al(l) 1.68 -1.10 1.78; Al(l) -3.96 1.90 1.85; Al(l) -3.39 -0.96 1.83"}}, "notes": ["Rh(Me-amd)(CO)2* is bound differently on the clean face (Rh to 3 Rh; N to 1 Rh; C to 3 Rh; C to 1 Rh), so the two faces' values are of unlike states.", "The two faces' tops are bound in unlike ways, so their difference includes a change of path."], "doubts": ["Some of these results are doubtful; see the notes after them."], "notes_on_the_results": {"doubts": ["Rh(Me-amd)(CO)2* moves distant atoms of the slab or the layer by up to 1.14 Å, so its energy may include a change of the face itself.", "In rev-vdW-DF2 3 of 6 starts of Rh(Me-amd)(CO)2* didn't stay as they were. The lowest of those became Rh(CO)2* + Me-amd*, 0.81 eV below the given state, which may be short-lived.", "On PET-MAD 25 of 112 starts of Rh(Me-amd)(CO)2* broke up, so it may split as it lands. Its state is only the lowest that stayed whole.", "Rh(Me-amd)(CO)2* on the clean face has a ligand that touches its Rh only by another atom than the usual C, which is 2.60 Å away.", "The top moves an atom of the slab or the layer by 1.5 Å, so it doesn't simply lie on the face as that was cut."]}, "run_times": ["a search for a fragment's layers with the learned potential PET-MAD (131 atoms): 1,475 s on 16 vCPUs (Intel Xeon).", "anneals by molecular dynamics, and relaxations with a learned potential, and not DFT (118 atoms): 59 s on one shared H100.", "relaxations with a learned potential, and not DFT (118 atoms): 1 s on one shared H100.", "rev-vdW-DF2 relaxation of a slab in our DFT code, 5 runs (118 atoms): 87 to 144 s each on 16 vCPUs (AMD EPYC, Intel Xeon).", "rev-vdW-DF2 single point on a slab in our DFT code, with a search for lower electronic states, 4 runs (118 to 138 atoms): 83 to 2,263 s each on 16 vCPUs (AMD EPYC, Intel Xeon).", "a search for a fragment's poses with the learned potential PET-MAD (138 atoms): 5,637 s on 16 vCPUs (Intel Xeon).", "a search for a step's saddles with the learned potential PET-MAD, 2 runs (138 atoms): 3,821 to 4,147 s each on 16 vCPUs (AMD EPYC, Intel Xeon).", "rev-vdW-DF2 search for a saddle and its ends in our DFT code, with the learned potential PET-MAD choosing the steps, 3 runs (138 atoms): 1,771 to 5,414 s each on 16 vCPUs (Intel Xeon).", "r²SCAN+rVV10 single point on a slab in our DFT code, with a search for lower electronic states, 2 runs (118 to 138 atoms): 342 to 368 s each on 16 vCPUs (AMD EPYC).", "optB88-vdW single point on a slab in our DFT code, with a search for lower electronic states, 2 runs (118 to 138 atoms): 90 to 165 s each on 16 vCPUs (AMD EPYC).", "RPBE single point on a slab in our DFT code, with a search for lower electronic states, 2 runs (118 to 138 atoms): 105 to 151 s each on 16 vCPUs (AMD EPYC, Intel Xeon).", "rev-vdW-DF2 force constants of an adsorbate by finite differences in our DFT code, 4 runs (138 atoms): 1,060 to 1,767 s each on 16 vCPUs (AMD EPYC, Intel Xeon)."]}